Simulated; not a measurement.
{"formula": "SrIr2GeSi", "space_group": "P4/nmm", "property": "Mössbauer parameters", "of": {"nucleus": "193Ir"}, "method": {"name": "r²SCAN", "program": "dft", "known_error": "These runs use's own PAW data, which differ from the ground state's."}, "notes": ["Spin–orbit coupling is left out, which can move the gradients at and beside Ir. In our tests it moved some heavy elements' by next to nothing, and Bi's in Bi₂Se₃ by over half."], "structure": {"origin_choice": 2, "cell": {"a": 4.247, "c": 10.03}, "sites": [["Sr", "2c", 0.25, 0.25, 0.2503], ["Ir", "2a", 0.75, 0.25, 0], ["Ir", "2c", 0.25, 0.25, 0.6334], ["Ge", "2b", 0.75, 0.25, 0.5], ["Si", "2c", 0.25, 0.25, 0.8783]], "relaxed_in": "r²SCAN", "starting_structure": "a calculated one from the Open Quantum Materials Database"}, "values": {"sites": {"Ir1": {"isomer_shift_mm_per_s": 0.0, "quadrupole_splitting_mm_per_s": 2.22, "Vzz_1e21_V_per_m2": 14.4, "asymmetry": 0, "Vzz_axis": "along c"}, "Ir2": {"isomer_shift_mm_per_s": 0.98, "quadrupole_splitting_mm_per_s": -2.53, "Vzz_1e21_V_per_m2": -16.4, "asymmetry": 0, "Vzz_axis": "along c (towards a neighbouring Si)"}}, "mean_isomer_shift_mm_per_s": 0.49}, "ground_state": {"method": "r²SCAN", "program": "dft", "energy_above_hull_meV_per_atom": 64, "magnetic_order": "none"}, "notes_on_the_results": {"notes": ["The parameters are for atoms at rest. Velocities are for the γ ray of 73 keV. The splitting has the sign of eQVzz, for the ground level's tabulated quadrupole moment Q of +751 mb (Stone, IAEA, INDC(NDS)-0833, 2021). A site's number counts its element's sites in the structure's order.", "By Löwdin's projections in the DFT code, Ir1's d orbitals hold 8.11 electrons, and dxy + dx²−y² − (dxz + dyz)/2 − dz² is −0.30, with z along the axis of Vzz; Ir2's d orbitals hold 8.15 electrons, and dxy + dx²−y² − (dxz + dyz)/2 − dz² is +0.03, with z along the axis of Vzz. These counts move charge from anions to cations, so they compare only between sites with like neighbours, and to about 0.03 electron. A positive imbalance makes Vzz more positive, but uneven p orbitals, which aren't counted, often outweigh it.", "The isomer shift is against Ir metal, from the density at the nucleus by a straight line that is fitted to the measured shifts of 7 sites. So few sites make the known error itself unsure, and five of them are complex ions, which we calculated in salts of our own choice.", "The remaining notes are on the crystal's structure and ground state.", "The crystal lies 64 meV per atom above another structure of this formula, one from OQMD in space group I4mm."]}, "run_times": {"this_property": ["r²SCAN single point with electric field gradients (10 atoms, 2,250 k-points): 66 s on 4 vCPUs (Intel Xeon).", "r²SCAN single point with electric field gradients on a coarser k-mesh as a check (10 atoms, 1,024 k-points): 48 s on 4 vCPUs (Intel Xeon).", "r²SCAN single point (10 atoms, 486 k-points): 17 s on 4 vCPUs (AMD EPYC).", "Together these used 8.7 vCPU-minutes."]}}